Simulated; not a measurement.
{"title": "SiCl₂(g) → SiCl₂*, at the two atoms of one dimer (bare Si and bare Si) on otherwise H-covered 3C-SiC(001)-2×1", "sort": "addition to dangling bonds", "process": "epitaxy on 3C-SiC from the vapour, or its doping, pretreatment or contamination", "equation": "SiCl₂(g) → SiCl₂*", "surface": "H-covered 3C-SiC(001)-2×1: rows of dimers, eight to a cell, on the face that ends in Si. Each dangling bond bears H, except at the reacting site. The site is the two atoms of one dimer (Si and Si), which are bare. What it costs to uncover a site isn't counted. In the equation, * marks a group on the surface.", "molecules": ["dichlorosilylene"], "series": [{"series": "addition to dangling bonds, as the crystal changes (reaction: SiCl₂(g) → SiCl₂*; face: (001)-2×1; cover of the other sites: H; site: the two atoms of one dimer)", "what_changes": "the crystal", "here": "3C-SiC, at the two atoms of one dimer (bare Si and bare Si)"}, {"series": "addition to dangling bonds, as the reaction changes (crystal: 3C-SiC; face: (001)-2×1; cover of the other sites: H; at the two atoms of one dimer (bare Si and bare Si))", "what_changes": "the reaction", "here": "SiCl₂(g) → SiCl₂*"}], "method": {"slab": "The slab has 7 atomic layers, and was built at the bulk's r²SCAN+rVV10 lattice constants. Its lowest two layers are held, as is the underside's ending of H on dimers. The top's reconstruction and cover were chosen, and weren't tested against others. For this record DFT relaxed all but the 48 held atoms of the slab's 142 (Si₆₄C₄₈H₃₀), in a periodic cell of 12.31 by 12.31 Å at 90° (1.52 nm²) that is 25 Å high.", "dft": "Plane-wave PAW DFT in our DFT code, with a cutoff of 510 eV (around which the plane waves fade out), a 2×2 mesh of k-points shifted from Γ by 0.5 and 0.5 of a step, Gaussian smearing of 0.02 eV and a dipole correction. Each gas is one molecule in a box, at the same cutoff. Structures were converged on r²SCAN+rVV10's own forces, to 0.03 eV/Å unless a doubt says otherwise, by our optimiser, in which a learned potential only chooses the next point. Each energy is then a single point with a search for lower electronic states, magnetic ones included. The values in HSE06-D3(BJ), rev-vdW-DF2 and RPBE are such single points on r²SCAN+rVV10's structures, and not those methods' own minima or saddles. RPBE has no dispersion term, so can put a state that dispersion binds, as it does a large adsorbed molecule, far too high.", "search": "Paths were searched with the potential PET-MAD (PET-MAD-S 1.6, learned from r²SCAN without spin), with D3(BJ) added. From 1 choice of reacting atoms it relaxed 240 poses with the bonds half made, tried to climb from 5 of them to saddles, and drove the bonds from 30 other starts, and found 16 paths, repeats included. One of the lowest paths was then tried in DFT. A lower path, or another reaction altogether, may exist. Any barrier between the gas and the path's start wasn't searched for in DFT.", "zero_point_terms": "They are harmonic, from the vibrations of 11 atoms at and around the reacting bonds, with all the others held. Each is for r²SCAN+rVV10's own states, and needn't suit a method whose value is between others."}, "known_errors": ["This sort of step missed our check against measurements. Against the measured activation energy of acetylene's sticking on Si(001), with zero-point terms added and the lowest of our mechanisms, r²SCAN+rVV10 was 0.50 eV too low (311% of its size). On the same structures the error was 0.48 eV (302%) in HSE06-D3(BJ), 0.41 eV (255%) in rev-vdW-DF2, 0.01 eV (6%) in RPBE. An apparent activation energy of sticking is only a rough measure of the saddle's energy from the gas.", "In 94 random steps of this kind, a second search with two to four times the tries found a path more than 0.1 eV lower, or one with no barrier, in 6, where barriers averaged 1.0 eV. Six slower ones hadn't ended, and neither search can find a mechanism that wasn't among its routes.", "On our structures, mostly of non-metals, VASP's single points repeated 133 of r²SCAN+rVV10's barriers to 0.008 eV on average (1% of their mean size), and 159 reaction energies to 0.012 eV (1%). A finer k-mesh moved such values by under 0.01 eV on average (under 1%), and by 0.17 eV at most.", "Energies are electronic ones, extrapolated to no smearing, with no zero-point, thermal or entropy terms and no spin–orbit coupling. They hold for this slab and coverage, and the slab's size wasn't varied for this case."], "reacting_bonds": {"site_and_mechanism": "the Si atom bridges the two sites", "bonds_to_form": ["Si143–Si11", "Si143–Si12"]}, "outcome": "No barrier was found along this path. DFT followed it downhill to the reacted state. It starts 0.39 eV below the reactants apart, with the gas's nearest atom 3.8 Å from one of the surface's.", "values": [{"quantity": "barrier from the path's start to its end", "definition": "No saddle was found, in r²SCAN+rVV10. The other methods didn't test that.", "eV": {"r²SCAN+rVV10": 0.0}}, {"quantity": "reaction energy", "definition": "The energy of the path's end less that of the reactants apart. It's negative where the step releases energy. The product is the minimum in which this path ends, and may not be the lowest.", "eV": {"r²SCAN+rVV10": -2.85, "HSE06-D3(BJ)": -3.06, "rev-vdW-DF2": -2.36, "RPBE": -1.69}, "agreement": "The slab's 3 methods with dispersion agree on the sign, and span 0.70 eV, or 25% of r²SCAN+rVV10's value. RPBE, without dispersion, has the same sign as r²SCAN+rVV10.", "zero_point_term_to_add_eV": {"r²SCAN+rVV10": 0.08}}], "notes": ["HSE06-D3(BJ)'s values are less sure, since the program warned of the surface before the step (dispersion reference change)."], "states": {"about": "All of these are r²SCAN+rVV10's, unless a key names another method. An atom's number is its place in the cell, and a bonded neighbour is any atom within about 1.3 times the sum of the covalent radii, which at a saddle can be a mere contact. Energies count from the surface before the step, with any arriving gas far away. Bader's charges are left out where their basins were doubtful, and on a slab with covalent bonds between like atoms, where their signs can mislead. Löwdin's are on another scale, and are too positive by the electrons that their orbitals miss, as their mean shows. A slab's gap and edges are those of the whole thin slab at its k-points, surface states and underside included, so they aren't the material's own. Those points omit Γ, so they can overstate even the slab's gap, and serve only to compare states. Where a molecule has no bound empty level, its LUMO is a state of its box. The dipole is the whole cell's, and is positive where its positive end is on top.", "in_order": [{"state": "the surface before the step", "is": "a minimum", "bonded_neighbours_Å": {"Si11": "C23 1.99, C27 1.99, Si12 2.37", "Si12": "C24 1.83, C28 1.83, Si11 2.37"}, "loewdin_charges_e": {"Si11": 0.19, "Si12": 0.81, "mean of all atoms": 0.04}, "gap_eV": {"r²SCAN+rVV10": 1.06, "HSE06-D3(BJ)": 1.6}, "band_edges_from_the_vacuum_eV": {"r²SCAN+rVV10": {"highest_filled": -4.86, "lowest_empty": -3.8}, "HSE06-D3(BJ)": {"highest_filled": -5.11, "lowest_empty": -3.51}}, "dipole_e_Å": 0.04}, {"state": "the arriving gas", "is": "a molecule of SiCl₂", "bonded_neighbours_Å": {"Si143": "Cl144 2.08, Cl145 2.08"}, "loewdin_charges_e": {"Si143": 0.6, "mean of all atoms": 0.06}, "homo_lumo_gap_eV": {"r²SCAN+rVV10": 3.3, "HSE06-D3(BJ)": 4.12}}, {"state": "the path's start", "is": "no minimum, but the point from which DFT's free relaxation began, as the potential's search placed it", "energy_eV": -0.39, "lengths_Å": {"Si143–Si11": 3.81, "Si143–Si12": 4.11}}, {"state": "the path's end", "is": "a minimum", "energy_eV": -2.85, "lengths_Å": {"Si143–Si11": 2.32, "Si143–Si12": 2.32}, "bonded_neighbours_Å": {"Si11": "C23 1.88, C27 1.88, Si143 2.32, Si12 2.44", "Si12": "C28 1.88, C24 1.88, Si143 2.32, Si11 2.44", "Si143": "Cl144 2.05, Cl145 2.05, Si12 2.32, Si11 2.32"}, "loewdin_charges_e": {"Si11": 0.47, "Si12": 0.47, "Si143": 0.65, "mean of all atoms": 0.04}, "gap_eV": {"r²SCAN+rVV10": 1.98, "HSE06-D3(BJ)": 2.45}, "dipole_e_Å": -0.03}]}, "structures": {"about": "Positions in Å of the reacting groups and the atoms that hold them, with the vacuum along +z. The slab is periodic in its plane, so two bonded atoms may be printed a cell apart. The minima and saddles are r²SCAN+rVV10's.", "the path's start": "Si11 6.33 6.16 14.03; Si12 8.67 6.15 13.56; C23 6.17 4.61 12.78; C24 9.24 4.60 12.77; C27 6.17 7.70 12.78; C28 9.24 7.71 12.77; Si143 7.75 5.64 17.53; Cl144 6.57 4.52 18.84; Cl145 7.68 7.51 18.47", "the path's end": "Si11 6.47 6.16 13.74; Si12 8.92 6.16 13.74; C23 6.16 4.58 12.77; C24 9.23 4.58 12.77; C27 6.16 7.73 12.77; C28 9.23 7.73 12.77; Si143 7.69 6.16 15.72; Cl144 7.70 4.51 16.94; Cl145 7.69 7.81 16.94"}, "run_times": ["relaxations with the learned potential PET-MAD and D3(BJ) (142 atoms): 204 s on 8 vCPUs (AMD EPYC).", "search for the step's paths with the learned potential PET-MAD and D3(BJ), 2 runs (145 atoms): 1,546 to 1,941 s each on 16 vCPUs (AMD EPYC).", "r²SCAN+rVV10 relaxation in our DFT code, with the learned potential PET-MAD choosing the steps, 4 runs (142 to 145 atoms): 92 to 524 s each on 16 vCPUs (AMD EPYC, Intel Xeon).", "r²SCAN+rVV10 single point in our DFT code, with a search for lower electronic states, 6 runs (142 to 145 atoms): 112 to 403 s each on 16 vCPUs (AMD EPYC, AMD EPYC 9755, Intel Xeon, Intel Xeon Platinum 8488C).", "r²SCAN+rVV10 relaxation of a molecule in our DFT code, with the learned potential PET-MAD choosing the steps (3 atoms): 15 s on 8 vCPUs (AMD EPYC).", "r²SCAN+rVV10 single point of a molecule in our DFT code, with a search for lower electronic states (3 atoms): 24 s on 8 vCPUs (AMD EPYC).", "r²SCAN+rVV10 search for saddles and their ends in our DFT code, with the learned potential PET-MAD choosing the steps, 2 runs (145 atoms): 354 to 940 s each on 16 vCPUs (AMD EPYC, Intel Xeon).", "search for the lowest product with the learned potential PET-MAD and D3(BJ) (145 atoms): 237 s on 16 vCPUs (AMD EPYC).", "rev-vdW-DF2 single point of a molecule in our DFT code, with a search for lower electronic states (3 atoms): 11 s on 8 vCPUs (AMD EPYC).", "RPBE single point of a molecule in our DFT code, with a search for lower electronic states (3 atoms): 6 s on 8 vCPUs (AMD EPYC).", "HSE06-D3(BJ) single point of a molecule in our DFT code, with a search for lower electronic states (3 atoms): 16 s on 8 vCPUs (AMD EPYC).", "rev-vdW-DF2 single point in our DFT code, with a search for lower electronic states, 3 runs (142 to 145 atoms): 104 to 192 s each on 16 vCPUs (AMD EPYC, AMD EPYC 9755, Intel Xeon).", "RPBE single point in our DFT code, with a search for lower electronic states, 3 runs (142 to 145 atoms): 100 to 178 s each on 16 vCPUs (AMD EPYC, Intel Xeon).", "HSE06-D3(BJ) single point in our DFT code, with a search for lower electronic states, 3 runs (142 to 145 atoms): 21 to 24 s each on one H100.", "r²SCAN+rVV10 force constants by finite differences in our DFT code, 3 runs (142 to 145 atoms): 670 to 2,092 s each on 16 vCPUs (AMD EPYC, Intel Xeon).", "r²SCAN+rVV10 force constants by finite differences in our DFT code (3 atoms): 42 s on 8 vCPUs (AMD EPYC)."]}